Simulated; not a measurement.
{"formula": "YBiO3", "space_group": "Pnma", "property": "Seebeck coefficient against doping and temperature", "of": {"carriers": "holes"}, "method": {"name": "Boltzmann equation at a constant relaxation time, on HSE06's bands with spin–orbit coupling, as our own script fitted them to its levels and r²SCAN's", "program": "The DFT code and BoltzTraP2 26.3.1", "known_error": "In our only tests with gaps over 1 eV in r²SCAN, on three oxides and TiCoSb, whose gaps reach 2.2 eV, it fell short of all 14 measured coefficients, typically by a third. Our checks add no k-points between the lines that a note describes, so a value can occasionally be off by several times what they show, above all where many bands cross near an edge, as in a supercell."}, "notes": ["Each mass is that of one parabolic band with as many holes and the same conductivity or Seebeck coefficient.", "The values without an axis are for grains of all orientations side by side.", "While one sign of carrier conducts, the coefficient depends on how the relaxation time changes with energy, and not on its length. The second set of values has scattering in proportion to the density of states, which in doped crystals missed measurements by more, nearly always falling short, and sometimes had the wrong sign.", "The highest power factor is sought among the dopings of 10¹⁷ to 10²¹ per cm³ that give the coefficient the carriers' own sign, and leave the Fermi level within 0.5 eV of the gap.", "Doping only moves the Fermi level in the static crystal's bands, which is crude at 10²¹ per cm³. Phonon drag and polarons are left out, and whether the crystal can be so doped or so heated isn't calculated.", "The remaining notes are on the crystal's structure and ground state.", "With spin–orbit coupling a gap in r²SCAN is usually too narrow, so it needn't be nearer the real one than the gap without."], "values": {"net_doping_per_cm3": [1e+18, 1e+19, 1e+20, 1e+21], "seebeck_coefficient_microvolt_per_K": {"300 K": [549, 352, 168, 53], "600 K": [646, 448, 256, 102], "900 K": [706, 508, 313, 140]}, "seebeck_coefficient_with_scattering_by_density_of_states_microvolt_per_K": {"300 K": [497, 301, 123, 18], "600 K": [585, 387, 195, 42], "900 K": [637, 439, 244, 71]}, "seebeck_coefficient_by_axis_microvolt_per_K": {"a": {"300 K": [550, 354, 171, 69], "600 K": [662, 464, 274, 130], "900 K": [734, 536, 342, 171]}, "b": {"300 K": [555, 358, 175, 50], "600 K": [651, 453, 260, 94], "900 K": [703, 505, 309, 129]}, "c": {"300 K": [544, 347, 163, 38], "600 K": [631, 433, 239, 76], "900 K": [681, 482, 286, 108]}}, "conductivity_over_relaxation_time_1e18_per_ohm_m_s": {"300 K": [0.018, 0.18, 1.8, 14], "600 K": [0.016, 0.16, 1.6, 14], "900 K": [0.014, 0.14, 1.4, 12]}, "conductivity_over_relaxation_time_by_axis_1e18_per_ohm_m_s": {"a": {"300 K": [0.017, 0.17, 1.7, 16], "600 K": [0.016, 0.16, 1.6, 16], "900 K": [0.016, 0.16, 1.6, 16]}, "b": {"300 K": [0.013, 0.13, 1.3, 12], "600 K": [0.012, 0.12, 1.2, 10], "900 K": [0.011, 0.11, 1.1, 9.0]}, "c": {"300 K": [0.024, 0.24, 2.3, 16], "600 K": [0.02, 0.2, 2.0, 14], "900 K": [0.016, 0.16, 1.6, 12]}}, "fermi_level_below_the_valence_band_top_eV": {"300 K": [-0.1, -0.04, 0.04, 0.2], "600 K": [-0.26, -0.14, -0.01, 0.18], "900 K": [-0.44, -0.27, -0.08, 0.15]}, "conductivity_mass_in_electron_masses": {"300 K": [1.6, 1.6, 1.6, 1.9], "600 K": [1.7, 1.7, 1.8, 2.1], "900 K": [2.0, 2.0, 2.0, 2.3]}, "seebeck_mass_in_electron_masses": {"300 K": [1.5, 1.5, 1.6, 1.8], "600 K": [1.6, 1.6, 1.7, 1.8], "900 K": [1.7, 1.7, 1.7, 1.8]}, "highest_power_factor_over_relaxation_time_1e10_W_per_m_K2_s": {"300 K": 5.1, "600 K": 15, "900 K": 24}, "doping_at_that_power_factor_per_cm3": {"300 K": 2e+20, "600 K": 6e+20, "900 K": 9e+20}, "seebeck_coefficient_at_that_power_factor_microvolt_per_K": {"300 K": 130, "600 K": 131, "900 K": 150}, "gap_of_these_bands_eV": 3.56}, "structure": {"cell": {"a": 6.233, "b": 8.395, "c": 5.755}, "sites": [["Y", "4a", 0, 0, 0], ["Bi", "4c", 0.0302, 0.25, 0.4875], ["O", "4c", 0.4486, 0.25, 0.6484], ["O", "8d", 0.1798, 0.567, 0.6638]], "relaxed_in": "r²SCAN", "starting_structure": "a calculated one from the Alexandria database"}, "ground_state": {"method": "r²SCAN", "program": "dft", "energy_above_hull_meV_per_atom": 53, "magnetic_order": "none"}, "notes_on_the_results": {"notes": ["The bands are r²SCAN's, corrected by a fit to HSE06's own levels at 38 k-points. Near the edges the fit misses a point that is left out of it by about 1 meV, on average.", "The bands have a gap of 3.56 eV, against a gap of 2.95 eV in r²SCAN with spin–orbit coupling.", "Within 0.3 eV of their top, the valence bands have maxima at Γ (one valley).", "The sums count the calculated bands' states within 1.2 eV of the band edges, with BoltzTraP2's limit on the Fermi function's argument (fd._FD_XMAX) set to 60. For the second set, our script finds the mean squared velocity at each energy in bins of 0.005 meV, on up to eight randomly shifted k-meshes.", "BoltzTraP2 interpolated the bands from 341 k-points that symmetry leaves distinct, and misses further points near the edges by about 1 meV. The crystal's lattice planes lie up to 8.4 Å apart, so each k-point near a band edge was put on a line of 16 across the zone, at right angles to those planes. As a check, the sums were repeated with lines of half as many, and with a Fourier series that is smoother from one line to the next, each time with other random shifts. That changes the given tables of Seebeck coefficients and conductivities by 4% or less, with a coefficient's size taken as at least 86 μV/K and at most 500.", "The remaining notes are on the crystal's structure and ground state.", "Without spin–orbit coupling, a wide gap in r²SCAN of an oxide of Bi is typically within about 10% of the measured edge of absorption."]}, "run_times": {"this_property": ["r²SCAN+SOC single point with band energies, 6 runs (20 atoms, 36 k-points): from 8 s (bands at 4 k-points) to 68 s (bands at 68 k-points) on 16 vCPUs, summing to 2.6 min.", "Gaussian-process model of a hybrid's correction to the bands, 3 runs: 1 to 2 s each on 4 vCPUs (AMD EPYC), summing to 5 s.", "HSE06+SOC single point with band energies, 4 runs (20 atoms, 18 k-points, light settings): from 92 s to 2.6 min (both of those: bands at 6 k-points) on 32 vCPUs (Intel Xeon), summing to 7.5 min.", "r²SCAN+SOC single point with band energies, 3 runs (20 atoms, 36 k-points): from 36 s (bands at 68 k-points) to 2.1 min (bands at 69 k-points) on 16 vCPUs (Intel Xeon), summing to 4.2 min.", "BoltzTraP2, band interpolation and Boltzmann transport, 3 runs (20 atoms, 8 bands): from 9 s (189 irreducible k-points) to 11 s (341 irreducible k-points) on 4 vCPUs (AMD EPYC), summing to 30 s.", "BoltzTraP2, band interpolation and search for valleys (20 atoms, 8 bands, 141 irreducible k-points): 2 s on 4 vCPUs (AMD EPYC).", "Together these used 5.9 vCPU-hours."]}}